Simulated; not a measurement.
{"formula": "C15H5BBr6F2N2", "space_group": "C2/c", "property": "orbital make-up of the electronic states", "method": {"name": "r²SCAN+rVV10, with Löwdin's projections of the states", "program": "our DFT code", "known_error": "In our tests on 61 crystals, our DFT code and VASP agreed within 0.05 eV on a centre and 1 point on a share nine times in ten, but another choice of orbitals often changes a share by 10 to 60% of itself, and typically moves a centre by 0.1 eV, or by 0.3 for an early metal's d and 0.7 for a metal's p."}, "notes": ["Our DFT code projects the states on free atoms' orbitals, made orthogonal by Löwdin's method, and our own script averages over energy, so counts and shares are approximate.", "A shell's centre is the mean energy of the middle 80% of its filled states, over all its element's atoms, and its marks are the means around their 10% and 90% points. Its count includes its share of the bonds, so a formally empty shell has one too.", "Energies are from the valence-band top, and states are counted down to −12 eV. A shell may have gaps between its marks, so its centre is a mean and needn't be a level. Weight in a distant band can pull a mark far out, and the centre too.", "The shares of the highest filled and the lowest empty state are means over any states that are degenerate with them. Those within 0.3 eV can differ, since a flatter band nearby can outweigh that state.", "The rest of the states lies in shells that aren't named, such as most elements' outer s, or in no orbital, as between the atoms.", "These states are calculated without spin–orbit coupling, which would split Br 4p."], "caution": "Some of these results are doubtful; see the notes after them.", "structure": {"cell": {"a": 13.275, "b": 18.723, "c": 7.631, "beta": 92.28}, "sites": [["C", "4e", 0, 0.1192, 0.25], ["C", "4e", 0, 0.1981, 0.25], ["C", "4e", 0, 0.3463, 0.25], ["C", "8f", 0.0221, 0.3092, 0.4047], ["C", "8f", 0.0222, 0.235, 0.4055], ["C", "8f", 0.0909, 0.0821, 0.2384], ["C", "8f", 0.1869, 0.0136, 0.7063], ["C", "8f", 0.1906, 0.1059, 0.2104], ["C", "8f", 0.25, 0.0457, 0.1889], ["H", "4e", 0, 0.4041, 0.25], ["H", "8f", 0.0397, 0.338, 0.5254], ["H", "8f", 0.0387, 0.2054, 0.5252], ["B", "4e", 0, 0.9578, 0.25], ["N", "8f", 0.0927, 0.0077, 0.2356], ["Br", "8f", 0.1138, 0.4572, 0.8553], ["Br", "8f", 0.2271, 0.1081, 0.6947], ["Br", "8f", 0.2411, 0.198, 0.1964], ["F", "8f", 0.0113, 0.0844, 0.8978]], "relaxed_in": "r²SCAN+rVV10", "starting_structure": "a measured one from the Crystallography Open Database"}, "values": {"filled_shells": {"C 2p": {"electrons_per_atom": 2.6, "centre_eV": -5.09, "lower_mark_eV": -9.7, "upper_mark_eV": -0.9}, "H 1s": {"electrons_per_atom": 0.7, "centre_eV": -5.63, "lower_mark_eV": -9.7, "upper_mark_eV": -3.0}, "B 2p": {"electrons_per_atom": 1.0, "centre_eV": -7.2, "lower_mark_eV": -9.7, "upper_mark_eV": -5.4}, "N 2p": {"electrons_per_atom": 3.5, "centre_eV": -6.11, "lower_mark_eV": -10.1, "upper_mark_eV": -1.5}, "Br 4p": {"electrons_per_atom": 4.9, "centre_eV": -3.08, "lower_mark_eV": -6.3, "upper_mark_eV": -1.3}, "F 2p": {"electrons_per_atom": 5.5, "centre_eV": -5.0, "lower_mark_eV": -7.7, "upper_mark_eV": -3.3}}, "shares_within_0.3_eV_of_the_valence_band_top_percent": {"C 2p": 69, "Br 4p": 29, "the rest": 1}, "shares_within_0.3_eV_of_the_conduction_band_bottom_percent": {"C 2p": 76, "Br 4p": 11, "N 2p": 8, "F 2p": 1, "B 2p": 1, "the rest": 3}, "shares_of_the_highest_filled_state_percent": {"C 2p": 67, "Br 4p": 32, "the rest": 1}, "shares_of_the_lowest_empty_state_percent": {"C 2p": 76, "Br 4p": 10, "N 2p": 9, "F 2p": 1, "B 2p": 1, "the rest": 3}}, "ground_state": {"method": "r²SCAN+rVV10", "program": "our DFT code", "energy_above_hull_meV_per_atom": 280, "magnetic_order": "none"}, "notes_on_the_results": {"notes": ["What a shell has below the lowest energy that is counted, as in the 2s bands of N, O and F, is left out, so its count can be short. That limit may run through a band here, so the marks and centres of N 2p may depend on it.", "The remaining notes are on the crystal's structure and ground state.", "In our tests on crystals of molecules, so narrow a gap in r²SCAN+rVV10 was typically 25 to 40% narrower than HSE06's, which may itself be too narrow."]}, "run_times": {"this_property": ["Our DFT code, r²SCAN+rVV10 single point with density of states (62 atoms, 36 k-points, 200-point k-mesh for the density of states): 8.1 min on 16 vCPUs (Intel Xeon)."]}}